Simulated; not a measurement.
{"material": "amorphous SiO₂/largely crystalline HfO₂ with an oxide layer of 75% Sc and 25% Al", "family": "dipole layers between amorphous silica and largely crystalline hafnia", "design": {"dopant": "Sc", "codopant": "Al", "share": 25}, "added_cations_1e14_per_cm2": {"Al": 1.81, "Sc": 5.44}, "method": "Learned potentials made this structure. NEP89 quenched the two films, and PET-MAD relaxed them, and then, with every mass set to 25 u, melted the middle of the stack at 5000 K, held it at 3200 K for 4.5 ps, cooled it to 1400 K in 9 ps and then to 100 K, and relaxed it. r²SCAN at 500 eV (PAW, Γ point, dipole correction) then relaxed it for up to 12 steps, towards 0.12 eV/Å. Atoms tagged 0 stayed where the potentials put them, and those tagged 2 moved as one body. The undoped stacks' and crystalline oxides' values were calculated beforehand in the DFT code, with the same PAW files. A threshold shift is the vacuum step of a blank, which is the same stack with a layer of HfO₂, less this stack's.", "check_against_measurements": "This method missed its check: for six elements, differences between mean shifts were 0.32 V off, where 0.25 was allowed and predicting no change gives 0.44. That supports a large change's direction, and not its size. The other quantities are unchecked. Measured with Al alone, in other stacks: +40 mV for each 10¹⁴/cm² (Suarez-Segovia et al., IEEE Electron Device Letters), and +0.12 V for 0.56 nm of its oxide (Zheng et al., IEEE Transactions on Electron Devices, 2022). Measured with Sc alone, in other stacks: −0.05 V for a whole film of its oxide, with fixed charge taken out (Adachi et al., ECS Transactions 11(4), 157, 2007).", "limits": "There is no silicon channel, gate metal or fixed charge, and the layer was put at the interface by hand. The potentials have no explicit long-range electrostatics. PET-MAD's energies favour large dipoles more than r²SCAN's do, so it probably exaggerates differences between layers. The slab's free faces can set its gap. The melt's height is fixed by an assumed volume for each oxide, which the added thickness mostly repeats.", "note": "This is one small glass. Its step scatters from glass to glass by 0.6 to 1.2 V, depending on the layer, so only the mean of many is a prediction. A state's shares are as the DFT code divides it among the atoms, and another division would give other shares.", "zero_of_the_shifts": "The blank only adds HfO₂ to HfO₂, which should shift nothing, yet its vacuum step lies 0.26 ± 0.05 V from that of the stack with no layer, for an unknown cause. So the zero of these shifts is unsure by about that much, and those from the blank were mostly more negative than the measured ones. This layer's mean shift is negative from the blank and positive from the stack with no layer, so the calculation doesn't show which way it moves a threshold.", "threshold_shift_of_all_cells_V": {"mean": -0.063, "standard_error": 0.067, "cells": 127, "mean_from_the_stack_with_no_layer": 0.198}, "r2SCAN": {"vacuum_step_hafnia_less_silica_eV": -1.395, "slab_gap_eV": 3.82, "highest_filled_state_shares": {"O": 0.93, "Si": 0.0, "Hf": 0.04, "Sc": 0.04, "Al": 0.0}, "lowest_empty_state_shares": {"O": 0.26, "Si": 0.0, "Hf": 0.06, "Sc": 0.67, "Al": 0.0}, "threshold_shift_V": 0.105, "largest_force_left_eV_per_angstrom": 0.454, "dopants": {"Al": {"effective_coordination_number": 3.92, "oxygen_bond_angstrom": 1.766, "share_of_its_oxygens_on_Si": 0.5, "share_of_its_oxygens_on_Hf": 0.5}, "Sc": {"effective_coordination_number": 4.44, "oxygen_bond_angstrom": 2.045, "share_of_its_oxygens_on_Si": 0.33, "share_of_its_oxygens_on_Hf": 0.56}}, "Si_O_Si_bridges": 44, "oxygens_on_one_Si": 8, "O_O_bonds": 0}, "structure_from_the_learned_potentials": {"cell_angstrom": [10.5, 10.5, 29.0], "elements": "O Si O Si O O O Si Si Si Si O O O O O O O Si O O O O O O O O Si Si O O O Si Si Si Si O O O O O Si O Si Si O O Si O O O Si Si Si O O Si O O O O O O O O O O Si Si O O Si O O O Hf Hf O O O O Hf Hf O O Hf O O O Hf Hf O Hf O O O O O O Hf Hf Hf O Hf Hf O O O O O O O O O Hf Hf Hf O O O O Hf Hf O O O Hf O O Hf O Hf Hf O Hf O O O O Hf O O O O O O Sc Sc Sc Al O O Al O Sc O O O Sc O Sc O O O", "tags": "00011100100010000111001100100010110000110000111000011111110011111011111012211122112222122111112111222211121111111112222122222211112121212212222211111111111111111111", "positions_angstrom": [[5.39, 8.342, 5.973], [2.246, 3.444, 6.057], [2.34, 6.485, 8.041], [2.086, 9.443, 12.762], [9.087, 5.205, 10.807], [6.572, 1.233, 12.588], [1.194, 2.421, 5.339], [0.856, 8.887, 6.555], [7.767, 4.416, 10.267], [4.861, 2.137, 6.671], [2.404, 6.354, 6.412], [0.125, 1.775, 7.664], [9.457, 9.304, 10.487], [1.341, 10.381, 6.118], [5.27, 7.155, 8.288], [6.27, 3.005, 6.683], [5.158, 4.375, 8.532], [3.274, 3.639, 10.299], [1.192, 1.343, 11.413], [4.388, 6.298, 11.715], [3.773, 2.955, 5.764], [7.704, 4.504, 8.567], [6.666, 7.044, 12.967], [2.624, 7.792, 10.219], [3.962, 6.274, 6.043], [1.108, 8.76, 8.153], [1.321, 2.812, 12.096], [6.443, 4.4, 7.536], [5.823, 9.786, 6.587], [7.312, 9.922, 5.998], [7.304, 0.332, 10.312], [1.628, 7.661, 5.817], [5.817, 5.786, 12.414], [6.051, 1.291, 14.153], [0.986, 2.712, 8.644], [5.941, 8.342, 9.144], [6.418, 5.698, 6.544], [5.719, 9.681, 8.215], [10.325, 0.666, 11.972], [0.808, 8.628, 12.06], [4.353, 1.982, 8.222], [0.433, 1.247, 6.161], [5.031, 0.62, 6.113], [8.786, 10.09, 6.55], [9.941, 9.565, 11.975], [5.13, 8.516, 10.528], [0.322, 5.439, 14.488], [1.553, 7.498, 9.054], [9.752, 8.802, 6.287], [9.444, 0.815, 5.699], [1.853, 4.984, 5.722], [2.371, 4.016, 11.586], [0.068, 5.255, 10.197], [3.891, 7.753, 11.239], [2.349, 0.346, 11.977], [2.981, 4.23, 13.049], [6.811, 1.682, 11.066], [5.444, 2.328, 10.477], [0.121, 3.906, 9.292], [8.699, 10.322, 8.166], [7.512, 8.276, 9.393], [6.546, 5.085, 11.095], [5.934, 10.209, 14.719], [0.225, 6.701, 9.508], [1.386, 1.653, 9.837], [2.088, 3.343, 7.656], [1.33, 5.209, 11.239], [8.226, 9.738, 9.571], [4.545, 3.108, 9.391], [7.906, 2.855, 10.746], [4.661, 2.098, 14.255], [5.295, 6.881, 6.687], [6.273, 0.63, 20.004], [7.852, 0.644, 23.657], [7.524, 9.394, 21.843], [4.694, 5.943, 19.399], [7.773, 0.636, 18.231], [0.573, 7.593, 19.957], [10.293, 0.649, 23.606], [4.995, 9.401, 21.647], [6.086, 9.75, 17.806], [2.516, 4.096, 17.668], [1.161, 4.144, 22.132], [2.601, 4.143, 23.659], [5.042, 7.649, 23.605], [8.998, 5.894, 23.232], [8.39, 4.443, 16.437], [7.852, 4.144, 23.661], [2.274, 2.394, 21.844], [10.16, 2.5, 19.542], [7.259, 7.639, 17.985], [0.718, 5.249, 17.741], [7.484, 4.156, 18.307], [6.382, 2.393, 18.069], [2.602, 0.643, 23.658], [1.34, 9.423, 18.203], [9.04, 7.34, 15.177], [0.987, 0.746, 19.968], [7.524, 2.396, 21.845], [3.746, 5.894, 23.233], [3.747, 9.393, 23.232], [6.411, 4.146, 22.134], [8.793, 2.473, 17.988], [10.314, 5.732, 19.52], [10.317, 9.493, 19.535], [2.274, 9.394, 21.844], [3.684, 4.181, 19.439], [6.273, 7.724, 19.845], [8.909, 4.231, 19.735], [0.95, 4.14, 20.089], [9.059, 0.466, 16.528], [6.143, 4.144, 19.996], [6.566, 7.967, 16.082], [1.045, 7.45, 16.108], [4.902, 2.404, 19.438], [1.16, 0.644, 22.133], [8.998, 2.395, 23.234], [10.293, 4.15, 23.602], [10.247, 2.402, 21.648], [8.831, 6.402, 18.193], [7.852, 7.644, 23.658], [1.162, 7.645, 22.13], [8.997, 9.394, 23.233], [2.602, 7.643, 23.656], [10.246, 9.404, 21.647], [10.245, 5.903, 21.647], [4.951, 9.467, 19.578], [7.186, 2.032, 14.994], [9.048, 0.71, 19.743], [2.463, 7.834, 17.457], [2.274, 5.893, 21.844], [2.201, 0.903, 18.151], [6.411, 7.644, 22.132], [3.63, 2.351, 17.806], [6.411, 0.644, 22.132], [3.344, 5.986, 17.732], [7.524, 5.894, 21.846], [10.293, 7.65, 23.603], [3.739, 0.522, 19.493], [3.747, 2.394, 23.234], [4.996, 2.4, 21.65], [5.042, 4.148, 23.605], [5.042, 0.646, 23.604], [4.995, 5.903, 21.649], [6.177, 5.822, 18.025], [0.023, 2.306, 14.85], [1.278, 3.778, 14.322], [0.328, 0.358, 15.41], [0.285, 7.571, 14.295], [4.221, 3.776, 14.278], [3.405, 8.541, 12.59], [8.604, 9.085, 18.512], [5.42, 9.327, 16.162], [1.049, 2.568, 18.048], [7.498, 8.214, 14.248], [3.712, 7.87, 19.327], [5.492, 4.772, 13.621], [9.095, 9.152, 13.267], [9.826, 5.84, 16.322], [2.912, 3.984, 15.597], [8.79, 2.511, 15.875], [1.421, 9.497, 14.229], [1.936, 0.692, 16.257], [3.803, 8.877, 16.562]]}, "structure_after_r2SCAN": {"cell_angstrom": [10.5, 10.5, 29.0], "elements": "O Si O Si O O O Si Si Si Si O O O O O O O Si O O O O O O O O Si Si O O O Si Si Si Si O O O O O Si O Si Si O O Si O O O Si Si Si O O Si O O O O O O O O O O Si Si O O Si O O O Hf Hf O O O O Hf Hf O O Hf O O O Hf Hf O Hf O O O O O O Hf Hf Hf O Hf Hf O O O O O O O O O Hf Hf Hf O O O O Hf Hf O O O Hf O O Hf O Hf Hf O Hf O O O O Hf O O O O O O Sc Sc Sc Al O O Al O Sc O O O Sc O Sc O O O", "tags": "00011100100010000111001100100010110000110000111000011111110011111011111012211122112222122111112111222211121111111112222122222211112121212212222211111111111111111111", "positions_angstrom": [[5.39, 8.342, 5.973], [2.246, 3.444, 6.057], [2.34, 6.485, 8.041], [2.243, 9.613, 12.74], [9.14, 5.223, 10.822], [6.713, 1.29, 12.498], [1.194, 2.421, 5.339], [0.856, 8.887, 6.555], [7.825, 4.46, 10.247], [4.861, 2.137, 6.671], [2.404, 6.354, 6.412], [0.125, 1.775, 7.664], [9.519, 9.287, 10.503], [1.341, 10.381, 6.118], [5.27, 7.155, 8.288], [6.27, 3.005, 6.683], [5.158, 4.375, 8.532], [3.343, 3.652, 10.292], [1.301, 1.404, 11.355], [4.484, 6.394, 11.7], [3.773, 2.955, 5.764], [7.704, 4.504, 8.567], [6.813, 7.247, 12.848], [2.612, 7.812, 10.238], [3.962, 6.274, 6.043], [1.108, 8.76, 8.153], [1.443, 2.842, 12.044], [6.443, 4.4, 7.536], [5.823, 9.786, 6.587], [7.312, 9.922, 5.998], [7.385, 0.349, 10.279], [1.628, 7.661, 5.817], [5.963, 5.961, 12.343], [6.352, 1.526, 14.066], [0.986, 2.712, 8.644], [5.941, 8.342, 9.144], [6.418, 5.698, 6.544], [5.719, 9.681, 8.215], [10.434, 0.725, 11.902], [0.924, 8.755, 12.184], [4.353, 1.982, 8.222], [0.433, 1.247, 6.161], [5.031, 0.62, 6.113], [8.786, 10.09, 6.55], [10.04, 9.639, 11.965], [5.117, 8.594, 10.498], [0.626, 6.074, 14.39], [1.553, 7.498, 9.054], [9.752, 8.802, 6.287], [9.444, 0.815, 5.699], [1.853, 4.984, 5.722], [2.462, 4.039, 11.582], [0.12, 5.25, 10.214], [3.908, 7.815, 11.228], [2.501, 0.417, 11.829], [3.159, 4.304, 13.007], [6.913, 1.721, 10.987], [5.535, 2.347, 10.422], [0.121, 3.906, 9.292], [8.699, 10.322, 8.166], [7.515, 8.279, 9.41], [6.618, 5.186, 11.037], [6.227, 10.472, 14.667], [0.238, 6.695, 9.511], [1.46, 1.654, 9.776], [2.088, 3.343, 7.656], [1.402, 5.217, 11.226], [8.276, 9.716, 9.578], [4.58, 3.102, 9.38], [7.99, 2.902, 10.698], [4.983, 2.338, 14.231], [5.295, 6.881, 6.687], [7.062, 1.061, 19.756], [8.734, 1.099, 23.38], [8.406, 9.849, 21.566], [5.409, 6.452, 19.206], [8.439, 1.072, 18.059], [1.484, 8.051, 19.391], [11.175, 1.104, 23.329], [5.878, 9.855, 21.37], [6.828, 10.169, 17.57], [3.133, 4.518, 17.7], [2.044, 4.599, 21.855], [3.483, 4.597, 23.381], [5.924, 8.103, 23.328], [9.88, 6.349, 22.955], [8.851, 4.812, 16.198], [8.734, 4.599, 23.384], [3.157, 2.849, 21.567], [10.949, 2.886, 19.272], [7.93, 8.055, 17.606], [1.227, 5.508, 17.451], [8.242, 4.606, 18.18], [7.117, 2.816, 17.8], [3.484, 1.098, 23.381], [1.676, 10.133, 17.668], [9.173, 7.856, 15.565], [1.81, 1.139, 19.723], [8.406, 2.85, 21.568], [4.629, 6.348, 22.956], [4.63, 9.847, 22.955], [7.294, 4.6, 21.856], [9.519, 2.931, 17.796], [11.038, 6.124, 19.266], [10.975, 9.991, 19.265], [3.156, 9.849, 21.567], [4.508, 4.64, 19.297], [7.016, 8.171, 19.537], [9.743, 4.605, 19.598], [1.856, 4.609, 19.735], [9.56, 0.898, 16.332], [6.975, 4.54, 19.781], [6.579, 8.212, 15.972], [1.483, 7.916, 16.159], [5.675, 2.848, 19.207], [2.043, 1.099, 21.856], [9.88, 2.849, 22.957], [11.175, 4.604, 23.325], [11.129, 2.856, 21.371], [9.41, 6.698, 18.124], [8.735, 8.099, 23.38], [2.044, 8.099, 21.853], [9.879, 9.849, 22.956], [3.484, 8.097, 23.379], [11.128, 9.858, 21.369], [11.128, 6.358, 21.37], [5.647, 9.872, 19.308], [7.587, 2.279, 14.727], [9.814, 1.159, 19.524], [2.806, 8.261, 17.579], [3.156, 6.347, 21.566], [3.074, 1.268, 17.82], [7.294, 8.099, 21.855], [4.368, 2.861, 17.616], [7.293, 1.098, 21.854], [3.832, 6.494, 17.69], [8.407, 6.348, 21.569], [11.175, 8.104, 23.326], [4.535, 1.012, 19.303], [4.629, 2.848, 22.957], [5.879, 2.854, 21.372], [5.924, 4.603, 23.328], [5.925, 1.1, 23.327], [5.878, 6.357, 21.371], [6.848, 6.242, 17.819], [0.498, 2.817, 14.865], [1.641, 4.367, 14.459], [1.022, 0.909, 15.51], [0.416, 8.135, 14.453], [4.49, 3.981, 14.242], [3.489, 8.618, 12.594], [9.264, 9.476, 18.338], [5.758, 9.759, 16.178], [1.792, 2.86, 17.786], [7.566, 8.403, 14.215], [4.382, 8.277, 19.381], [5.716, 4.993, 13.588], [9.209, 9.224, 13.265], [10.24, 6.192, 16.24], [3.337, 4.443, 15.568], [9.151, 2.864, 15.651], [1.648, 9.897, 14.213], [2.802, 1.293, 15.9], [4.252, 9.71, 17.128]]}, "run_times": ["melt and quench of 2 cells with the learned potential PET-MAD, 64 runs (164 atoms): 2,057 to 5,938 s each on 4 vCPUs (AMD EPYC, Intel Xeon).", "r²SCAN relaxation, 128 runs (164 atoms): 103 to 852 s each on 16 vCPUs (AMD EPYC, Intel Xeon).", "HSE06 single point, 4 runs (164 atoms): 403 to 654 s each on 16 vCPUs (AMD EPYC)."]}